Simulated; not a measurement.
{"formula": "Na3HoCl6", "space_group": "P2_1/c", "property": "refractive index and optical absorption", "method": {"name": "r²SCAN+rVV10 by independent particles, moved to HSE06's gap, without excitons, local fields, phonons or spin–orbit coupling", "program": "our DFT code"}, "notes": ["The 4f electrons of Ho are held in the core, so every transition from or to them is missing, and the real crystal can absorb light below these onsets.", "The onsets rest on HSE06's gap, which is too narrow in such halides, and leave out excitons, which lower a real edge and so take back part of that error. In our tests on five, that gap lay from 1.5 eV under the measured edge of absorption to 0.3 above it.", "The remaining notes are on the crystal's structure and ground state.", "Ho is calculated as trivalent, with its 4f electrons held in the core, so their moment and levels are left out. Its PAW file is pslibrary's, regenerated with an added f projector that was set by agreement with VASP.", "The gap in r²SCAN+rVV10 is usually too narrow, but the 4f levels that are left out, above all Pr's and Tb's, can really lie inside a wide gap, and make the real one narrower still."], "caution": "The crystal's structure or ground state is in some doubt; see the notes after the results.", "structure": {"cell": {"a": 6.688, "b": 7.215, "c": 11.913, "beta": 122.94}, "sites": [["Na", "2a", 0, 0, 0], ["Na", "4e", 0.2079, 0.0884, 0.7422], ["Ho", "2d", 0.5, 0, 0.5], ["Cl", "4e", 0.1129, 0.1799, 0.4316], ["Cl", "4e", 0.2529, 0.8074, 0.921], ["Cl", "4e", 0.4052, 0.0614, 0.2583]], "relaxed_in": "r²SCAN+rVV10", "starting_structure": "a measured one from the Crystallography Open Database"}, "values": {"refractive_index_at_long_wavelengths": 1.68, "electronic_permittivity": 2.81, "refractive_index_at_589_nm": 1.7, "birefringence_at_long_wavelengths": 0.007, "birefringence_at_589_nm": 0.008, "abbe_number": 44, "onset_of_direct_absorption_at_1_per_μm_eV": 6.9, "onset_above_band_gap_eV": 0.11, "onset_of_direct_absorption_at_10_per_μm_eV": 6.96, "direct_absorption_at_589_nm_per_μm": 0, "efficiency_of_an_ideal_solar_cell_0.5_μm_thick_by_direct_absorption_percent": 0.0}, "ground_state": {"method": "r²SCAN+rVV10", "program": "our DFT code", "energy_above_hull_meV_per_atom": 4, "magnetic_order_without_4f_moments": "none"}, "notes_on_the_results": {"notes": ["Every transition is moved up by 0.85 eV, which makes the least direct gap 6.80 eV, as in HSE06. That is also its band gap.", "The transition across r²SCAN+rVV10's least direct gap, at Γ, is weak: its Kane energy 2|p|²/m is 0.13 eV, as a mean over polarisations. The first transition at that point whose mean Kane energy is 1 eV or more lies 0.18 eV higher.", "The polarisations' onsets lie close together: their spread, from where one reaches 1 per μm to where all do, is 0.03 eV.", "Up to 14 eV, the mean ε₂, smoothed, has peaks of 4.1 at 7.4 eV and 4.5 at 10.1 eV.", "The remaining notes are on the crystal's structure and ground state.", "Its volume ends 5% smaller than in the measured structure from which it began, which is beyond the usual error."], "on_the_method": {"known_error": "We have no test with 4f electrons held in the core, and in our tests on 54 other crystals with direct gaps over 1.2 eV, it missed the refractive index measured below the gap by 3% on average."}}, "run_times": {"this_property": ["Our DFT code, HSE06 single point with band energies (20 atoms, 12 k-points, bands at 7 k-points): 2.9 min on 16 vCPUs (AMD EPYC).", "Our DFT code, r²SCAN+rVV10 single point with independent-particle optics, 2 runs (20 atoms, 36 k-points): 22 s (1 k-point for the optics, 67 empty bands) and 2.2 min (106 empty bands) on 16 vCPUs (AMD EPYC).", "Together these used 89 vCPU-minutes."]}}